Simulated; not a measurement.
{"formula": "FeAl2O4", "space_group": "Fd-3m", "property": "relaxed structure and ground state", "method": {"name": "PBE", "program": "dft", "in_general": "The crystal is relaxed with density functional theory in a plane-wave PAW code, using PBE, a GGA functional, with spin. DFT starts from a learned potential's guess (PET-MAD or PET-OMat) where that lies near the starting structure, and from the starting structure too where the guess goes far. A few collinear magnetic orders are tried wherever a moment survives, and the relaxation keeps the starting symmetry unless such an order lowers it. All this is at 0 K, for perfectly ordered crystals, without zero-point energy, spin–orbit coupling, a Hubbard U or long-range dispersion forces.", "caveats": ["The ground state's runs didn't search the filling of the open d or f shell, so a state of lower energy, perhaps with a gap, may have been missed."]}, "caution": "Some of these results are doubtful; see the notes after them.", "values": {"volume_Å3_per_atom": 9.89, "density_g_per_cm3": 4.17, "formation_energy_eV_per_atom": -2.37, "band_gap_eV": 0.0, "magnetic_order": "antiferromagnetic", "net_spin_moment_μB_per_formula_unit": 0.0, "largest_atomic_spin_moment_μB": 3.16}, "structure": {"origin_choice": 2, "cell": {"a": 8.211}, "sites": [["Fe", "8a", 0.125, 0.125, 0.125], ["Al", "16d", 0.5, 0.5, 0.5], ["O", "32e", 0.265, 0.265, 0.265]], "relaxed_in": "PBE", "starting_structure": "a calculated one from the Materials Project", "before_relaxation": {"space_group": "Fd-3m", "origin_choice": 2, "cell": {"a": 8.127}, "sites": [["Fe", "8a", 0.125, 0.125, 0.125], ["Al", "16d", 0.5, 0.5, 0.5], ["O", "32e", 0.2652, 0.2652, 0.2652]]}}, "notes_on_the_results": {"notes": ["Relaxed FeAl₂O₄: space group Fd-3m, 14 atoms in the primitive cell, 9.89 Å³ per atom, 4.17 g/cm³", "Neighbours: Fe has 4 O at 1.99 Å [FeO₄ tetrahedron]. Al has 6 O at 1.94 Å [AlO₆ octahedron, angles 82 to 98°]. O has 3 Al at 1.94 Å and 1 Fe at 1.99 Å. The shortest Al–Al distance is 2.90 Å, Fe–Al 3.40 Å and Fe–Fe 3.56 Å.", "Formation energy: −2.370 eV per atom, from ferromagnetic bcc Fe (space group Im-3m), fcc Al (space group Fm-3m) and O₂ molecules.", "Magnetism: antiferromagnetic, with no net moment. Spins are opposed in all of the Fe–Fe pairs at 3.56 Å. The spins form alternating (100) layers, 2.1 Å apart. The moments within atomic spheres, whose radii are about 0.4 of each atom's shortest bond and so grow with it, are Fe ±3.16, O ±0.06 μB.", "This is the lowest state found from 14 collinear starts. On the structure relaxed from parallel spins, rougher runs with fewer k-points give the states these energies in meV per Fe, by the share of Fe–Fe pairs that are opposed: this order (all at 3.56 Å), −31; 3/4 at 3.56 Å, −17.2; half at 3.56 Å, −1.4; 1/4 at 3.56 Å, −0.1; parallel, 0. With the full k-points, and relaxed only where that promised a gain, this state lies 31 meV per Fe below parallel spins. Relaxing this order promised next to no gain, so its structure is the one to which the parallel start relaxed. The list leaves out the state without moments, which lies at +2064.", "The Fe ions lie on a symmetry axis with their d level partly filled. Uniform strains that split it led to no clearly lower state, but no run started from a Jahn–Teller distortion that alternates from ion to ion. So PBE could have missed a gap that needs such a distortion, or an order of the orbitals or charges.", "Band gap (PBE): none, so it is a metal. The density of states at the Fermi level, averaged over about 0.1 eV, is 1.19 per eV per atom."]}, "run_times": {"this_calculation": ["PBE single point, 23 runs: from 2 s (14 atoms, 5×5×5 k-mesh, light settings) to 33 s (14 atoms, 9×9×9 k-mesh, spin-polarised) on 4 vCPUs, summing to 4.1 min.", "PBE relaxation (14 atoms, 7×7×7 k-mesh, spin-polarised, 5 steps): 12 s on 16 vCPUs (AMD EPYC).", "PBE single point with band energies (14 atoms, 9×9×9 k-mesh, bands at 72 k-points, spin-polarised): 13 s on 16 vCPUs (AMD EPYC).", "Together these used 23 vCPU-minutes."]}}